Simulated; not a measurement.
{"fragment": "NH2", "formula": "H2N", "face": "C49-TiSi₂(021)", "about": "Part of a network of reactions for the thermal atomic layer deposition of TiSi2 on itself. The slab was cut from the crystal at rev-vdW-DF2's lattice (a = 3.537, b = 13.585, c = 3.572 Å), and is 8.6 Å thick, with its lowest 56% of atoms held and Si outermost. In rev-vdW-DF2 it had the lowest surface energy, by only 0.1%, of 34 endings of 9 low-index faces that aren't polar, each in its smallest cell, at chemical potentials midway between those of the film's equilibria with its two neighbouring solids. In rev-vdW-DF2's tests of this slab with Cl, CO and an adatom, a finer k-mesh than the energies' moved an energy of adsorption by up to 0.010 eV (0.7%), a wider cell (where the site was the same) by 0.01 eV (0.8%), and more held layers by 0.04 eV (3.3%), where the percentages are of those energies' mean size. By rev-vdW-DF2's static energies this ending would take up more Si even at the film's Si-poor limit, so a lone fragment here binds to a face that would probably be partly covered. The solid TiSi2 of a cycle's reactions is the usual form, against which this one's static energy is -0.015 eV an atom in rev-vdW-DF2. The film is taken to be this form of the crystal, though it may grow in another, or be amorphous.", "method": "Plane-wave PAW DFT. rev-vdW-DF2 made the structures and vibrations, from starts that learned potentials proposed, and r²SCAN+rVV10, optB88-vdW and RPBE are single points on those structures. optB88-vdW is close kin to rev-vdW-DF2, so their agreement shows little, and RPBE has no dispersion, so it binds large fragments too weakly. A star marks what is adsorbed. Each fragment is alone in its cell on a clean face, where a film that grows is crowded and rough. Energies are electronic, with no zero-point energy unless they say so. The slab is Ti30Si60, with its lowest 50 atoms held, in a cell of 1.36 nm² by 22.5 Å, with a dipole correction. Its k-mesh is 2×2 shifted for structures and 3×3 for energies, which are extrapolated from a Gaussian smearing of 0.2 eV. Each energy had a search for lower electronic states. rev-vdW-DF2's also tested for a magnet, and the other methods have spin only where it found one. Free molecules and solids were relaxed in rev-vdW-DF2 too, in cells and meshes of their own, and each method has one cutoff for them and the slab. Atoms count as bonded within 1.22 times the sum of their covalent radii plus 0.1 Å, and hollows of different stacking aren't told apart. Wavenumbers are with the slab held still, so by the reduced mass the stretch of a bond to one of its atoms is too low, by up to about half where that atom is much the lighter.", "search": "The learned potential PET-MAD relaxed 32 starts, which were made by docking it at random sites. It then tried 16 changes to the lowest. Another learned potential relaxed 96 more starts. DFT relaxed 2 of the proposed structures.", "known_errors": ["Against 9 binding energies of H, O and small molecules on Ru, Rh and Ir, derived from measurements, the mean absolute error was 0.33 eV (29% of the mean size) in rev-vdW-DF2, 0.49 (43%) in r²SCAN+rVV10, 0.33 (29%) in optB88-vdW and 0.29 (25%) in RPBE. In rev-vdW-DF2, all of them were too strong. RPBE's error is mostly that of NH₃ and two alkanes, which it binds too weakly or not at all. In rev-vdW-DF2, 7 differences between them of over 0.2 eV (0.61 on average) were 25% off, and 100% had the right sign. So rev-vdW-DF2 missed our pass mark (0.2 eV and 25%, with differences under 50% off and 85% right in sign). Trends between faces are barely tested. No measured case had a halogen, a precursor or a large ligand, or was on Mo or a compound.", "A random 75 early fragments were searched again, about three times as hard and from another seed. In rev-vdW-DF2 that found a state over 0.1 eV lower (3% of a mean formation energy) in 6 of them, by at most 0.8 eV. The larger ones among them had had about 50 to 65 starts on PET-MAD, where later ones have 112."], "formation_energy_eV": {"reaction": "NH3(g) → NH2* + 0.5 H2(g)", "rev-vdW-DF2": -1.39, "r²SCAN+rVV10": -1.52, "optB88-vdW": -1.4, "RPBE": -0.89, "range": "0.63 eV, 48% of their mean size (0.13 eV without RPBE)", "signs": "agree"}, "in_rev-vdW-DF2": {"bonded": "N to 1 Si and 1 Ti", "bonds_to_the_slab_Å": {"N1–Si(s)": [1.81], "N1–Ti(s)": [2.23]}, "own_bonds_Å": {"N1–H2": 1.02, "N1–H3": 1.02}, "bader_charge_e": -0.71, "bader_charges_e": {"N1": -1.49, "H2": 0.39, "H3": 0.39}, "work_function_eV": {"clean": 4.95, "with_it": 4.58}, "d_band_centre_of_the_bonded_atoms_when_clean_eV": 1.01, "largest_move_of_a_slab_atom_Å": 0.26, "wavenumbers_cm-1": "170 302 539 550 741 809 1490 3342 3431", "poses_and_their_eV_above_it_on_the_structures_mesh": [["N to 1 Si and 1 Ti", 0.0], ["N to 1 Si and 1 Ti", 0.65]], "structure_Å": "N1 0.00 0.00 0.78; H2 -0.59 0.60 1.37; H3 0.68 -0.50 1.36; Ti(s) 0.90 1.04 -0.98; Si(s) -0.88 -1.01 -0.45"}, "run_times": ["a search for a fragment's poses with the learned potential PET-MAD (93 atoms): 158 s on 16 vCPUs (Intel Xeon).", "relaxations with a learned potential, and not DFT (93 atoms): 10 s on one shared H100.", "rev-vdW-DF2 relaxation of a slab, 3 runs (90 to 93 atoms): 52 to 130 s each on 16 vCPUs (Intel Xeon).", "rev-vdW-DF2 single point on a slab, with a search for lower electronic states, 3 runs (90 to 93 atoms): 19 to 273 s each on 16 vCPUs (AMD EPYC).", "r²SCAN+rVV10 single point on a slab, with a search for lower electronic states, 2 runs (90 to 93 atoms): 134 to 239 s each on 16 vCPUs (AMD EPYC, Intel Xeon).", "optB88-vdW single point on a slab, with a search for lower electronic states, 2 runs (90 to 93 atoms): 46 to 96 s each on 16 vCPUs (AMD EPYC, Intel Xeon).", "RPBE single point on a slab, with a search for lower electronic states, 2 runs (90 to 93 atoms): 35 to 59 s each on 16 vCPUs (AMD EPYC, Intel Xeon).", "rev-vdW-DF2 force constants of an adsorbate by finite differences in the DFT code (93 atoms): 271 s on 16 vCPUs (AMD EPYC)."]}